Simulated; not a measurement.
{"formula": "NiCuP", "space_group": "F-43m", "property": "plasma frequency and Fermi velocity", "method": {"name": "r²SCAN", "program": "The DFT code and BoltzTraP2 26.3.1", "known_error": "In our tests on 28 metals, its plasma frequencies missed the measured ones by 13% in the median and were mostly too high, most of all in the magnets Fe and FeSn, at 1.7 and 2.6 times the measured."}, "notes": ["BoltzTraP2 interpolated the bands from 172 irreducible k-points. The sums over the Fermi surface are at 300 K, without spin–orbit coupling. The plasma frequency is Drude's, unscreened. All electrons are taken to have one mean free path λ, which isn't calculated. Correlations that make electrons heavier are left out."], "structure": {"cell": {"a": 5.316}, "sites": [["Ni", "4a", 0, 0, 0], ["Cu", "4b", 0.5, 0.5, 0.5], ["P", "4c", 0.25, 0.25, 0.25]], "relaxed_in": "r²SCAN", "starting_structure": "a calculated one from the Alexandria database"}, "values": {"plasma_frequency_eV": 7.43, "rms_fermi_velocity_1e5_m_per_s": 6.96, "resistivity_times_mean_free_path_1e-16_ohm_m2": 6.27}, "ground_state": {"method": "r²SCAN", "program": "dft", "energy_above_hull_meV_per_atom": 52, "magnetic_order": "none"}, "notes_on_the_results": {"notes": ["On their own k-mesh, these sums have 0.55 states per eV and atom at the Fermi level."]}, "run_times": {"this_property": ["r²SCAN single point with band energies, 3 runs (3 atoms, 11×11×11 k-mesh): from 10 s (bands at 72 k-points) to 19 s (bands at 320 k-points) on 4 vCPUs (Intel Xeon), summing to 41 s.", "BoltzTraP2, band interpolation and Boltzmann transport, 2 runs (3 atoms, 3 bands): 9 s (172 irreducible k-points) and 12 s (72 irreducible k-points) on 4 vCPUs (Intel Xeon).", "Together these used 4.1 vCPU-minutes."]}}